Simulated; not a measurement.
{"formula": "RhPt5In2", "space_group": "Pbam", "property": "relaxed structure and formation energy", "method": {"name": "r²SCAN", "program": "our DFT code", "known_error": "On alloys and other crystals with few anions or none in our tests, it missed measured formation enthalpies by 0.05 eV per atom and volumes by 1.5% on average. Its competing phases and elements may have used any of our builds. Put on one zero, their energies agreed within 0.13 meV per atom in nine of ten, but about one magnetic run in fifty ended in another state."}, "notes": ["A learned potential took the relaxation's first steps, and DFT finished it. No distortion of lower symmetry was looked for, except any that an order of spins or orbitals brings, so the crystal may be unstable against one.", "The values with spin–orbit coupling rest on a further run, with no atom moved. All the others leave it out. In our tests on six compounds, our DFT code and VASP differed by 0.01 eV per atom on average in the coupling's effect on the formation energy.", "The hull is built from a list of measured and predicted phases of these elements, in the same method. Most of those were relaxed by a learned potential and then loosely by DFT, which in a few left the potential's cell as it was.", "In our tests the cohesive energies of 22 transition metals missed by 0.4 eV per atom on average, and a compound carries its elements' errors in proportion.", "The states at the Fermi level are averaged over about 0.1 eV.", "A label such as Pt1 counts that element's sites, in the structure's order.", "The formation energy is relative to fcc Rh, fcc Pt and tetragonal In.", "Our list of phases has no other structure of this formula, so none was compared."], "values": {"formation_energy_eV_per_atom": -0.394, "energy_above_hull_meV_per_atom": 16, "cohesive_energy_eV_per_atom": 5.22, "band_gap_eV": 0.0, "states_at_fermi_level_per_eV_per_atom": 0.83, "unenhanced_sommerfeld_coefficient_mJ_per_K2_per_mol_of_atoms": 1.96, "density_g_per_cm3": 16.97, "volume_Å3_per_atom": 15.99, "magnetic_order": "none", "formation_energy_with_spin_orbit_eV_per_atom": -0.365, "band_gap_with_spin_orbit_eV": 0.0, "states_at_fermi_level_with_spin_orbit_per_eV_per_atom": 0.86, "dimensions_of_bonding": 3, "is_polar": false, "nearest_neighbours_Å": {"Rh–In": 2.8, "Pt–Pt": 2.81}, "neighbours": {"Rh": "4 In at 2.80 Å and 8 Pt (6 at 2.83 and 2 at 2.84 Å) [cuboctahedron]", "Pt1": "6 Pt (4 at 2.81 and 2 at 2.84 Å), 2 Rh at 2.84 Å and 4 In at 2.84 Å [cuboctahedron]", "Pt2": "7 Pt (2 at 2.82 and 5 at 2.84 Å), 4 In (2 at 2.83 and 2 at 2.84 Å) and 1 Rh at 2.83 Å [cuboctahedron]", "Pt3": "6 Pt (2 at 2.81, 2 at 2.82 and 2 at 2.84 Å), 4 In (2 at 2.81, 1 at 2.86 and 1 at 2.87 Å) and 2 Rh at 2.83 Å [cuboctahedron]", "In": "2 Rh at 2.80 Å and 10 Pt at 2.81 to 2.87 Å [cuboctahedron]"}, "shortest_distances_of_other_pairs_Å": {"In–In": 3.93, "Rh–Rh": 3.98}, "lowest_mixture_of_other_formulas": [{"formula": "Pt3In", "space_group": "Pm-3m", "share_of_atoms": 0.667, "formation_energy_eV_per_atom": -0.433, "structure_is_from": "the Materials Project"}, {"formula": "Pt3In2", "space_group": "P6_3/mmc", "share_of_atoms": 0.208, "formation_energy_eV_per_atom": -0.583, "structure_is_from": "the Materials Project"}, {"formula": "Rh", "share_of_atoms": 0.125}], "energy_above_that_mixture_meV_per_atom": 16}, "structure": {"cell": {"a": 5.672, "b": 11.345, "c": 3.977}, "sites": [["Rh", "2a", 0, 0, 0], ["Pt", "2c", 0, 0.5, 0], ["Pt", "4g", 0.0068, 0.2494, 0], ["Pt", "4h", 0.2463, 0.6236, 0.5], ["In", "4h", 0.2426, 0.8762, 0.5]], "relaxed_in": "r²SCAN", "before_relaxation": {"source": "a calculated one from the Alexandria database", "space_group": "Pbam", "cell": {"a": 5.718, "b": 11.436, "c": 4.014}, "sites": [["Rh", "2a", 0, 0, 0], ["Pt", "2c", 0, 0.5, 0], ["Pt", "4g", 0.0078, 0.2498, 0], ["Pt", "4h", 0.2455, 0.6242, 0.5], ["In", "4h", 0.242, 0.8766, 0.5]]}}, "notes_on_the_results": {"notes": ["The relaxed crystal is itself among the listed phases, one from Alexandria.", "No lower state came from starting with parallel or opposed spins."]}, "run_times": {"relaxation_and_ground_state": ["The learned potential PET-MAD, first guess at the structure, which DFT may not use (16 atoms): 13 s on 4 vCPUs (AMD EPYC).", "Our DFT code, r²SCAN single point, 4 runs (16 atoms): from 19 s (150 k-points, light settings) to 23 s (32 k-points, spin-polarised) on 4 vCPUs (AMD EPYC), summing to 82 s.", "Our DFT code, r²SCAN single point, 17 runs: from 14 s (16 atoms, 150 k-points, spin-polarised, light settings) to 51 s (32 atoms, 81 k-points, spin-polarised, light settings) on 16 vCPUs, summing to 6.2 min.", "Our DFT code, r²SCAN relaxation, 2 runs (16 atoms): 20 s (160 k-points, 5 steps) and 23 s (324 k-points, 4 steps) on 16 vCPUs (AMD EPYC).", "Our DFT code, r²SCAN single point with band energies (16 atoms, 180 k-points, bands at 153 k-points): 23 s on 16 vCPUs (AMD EPYC).", "Our DFT code, r²SCAN single point with density of states (16 atoms, 72 k-points, 576-point k-mesh for the density of states): 18 s on 16 vCPUs (AMD EPYC).", "Our DFT code, r²SCAN+SOC single point with density of states (16 atoms, 72 k-points, 576-point k-mesh for the density of states): 57 s on 16 vCPUs (AMD EPYC).", "Together these used 2.4 vCPU-hours."]}}